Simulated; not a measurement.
{"subject": "Diffusion of Sc along the Σ5 (310)[001] symmetric tilt boundary of Cu (fcc)", "series": ["Solutes and the host's own atoms diffusing along the Σ5 (310)[001] symmetric tilt boundary of Cu (fcc), in which the moving element changes", "Diffusion of Sc along grain boundaries of Cu (fcc), in which the boundary changes", "Diffusion of Sc along the Σ5 (310)[001] symmetric tilt boundary of metals, in which the host changes"], "method": "Plane-wave PAW r²SCAN, at a cutoff of 450 eV, with no spin–orbit coupling, zero-point energy, tunnelling or entropy. The periodic cell has 160 sites and one defect, 9.1 Å from its images. Its size is fixed, as are the atoms at its second boundary, 11.6 Å away. The perfect crystal's cell has 108 sites, and meshes that are about as dense. A learned potential proposed the defect's forms and the hops between them, some of several atoms at once, within about 4.5 Å of the boundary. An optimiser of ours then relaxed on r²SCAN's forces the forms that might be lowest, and the forms and saddles of the lowest routes, aiming at 0.03 eV/Å, on 4 k-points and with a Gaussian smearing of 0.25 eV. Those runs had no spin. It passed by those of the host's hops that the potential, corrected by the case's DFT results, put about 0.3 eV or more under their route's top. Hops in which atoms pass from site to site in a ring round the cell were left out. Each relaxed hop was traced from end to end, in steps that move no atom by more than about 1 Å, so a short one may have no points but its ends and its top. No frequencies were calculated. Each energy is a single point on 32 k-points, with a search for lower electronic states, extrapolated from a smearing of 0.15 eV. There the program solves a few k-points and interpolates to the rest, and the search's trials take a coarser mesh. The other methods are such single points on r²SCAN's deciding structures, on 32 k-points, scaled to their own volume of Cu: PBEsol (360 eV, lengths × 0.9964) and RPBE (360 eV, lengths × 1.0269). Lengths, charges and moments are r²SCAN's. A route is a chain of hops that carries Sc on without end, at least partly along the named direction, and its migration barrier is its highest point over that defect's lowest form. A guest and its vacancy or extra atom travel together, within about half the cell's width, so routes on which they part are left out. Each activation energy counts from the lowest state in its own cell, so where the boundary binds the mover it can have a higher one than the crystal and still carry more. An activation energy adds the cost of forming that defect from the lowest state of Sc in the same cell, with the host's atoms taken from or given to the perfect crystal.", "known_errors": "In random cases without a gap, a second search, twice as hard and on another potential, changed the easiest direction's value by 0.03 eV on average (2% of the mean value), and by over 0.1 eV in 4 of 32, and the other direction's by 0.02 eV on average (1% of the mean value), and by over 0.1 eV in 3 of 32. In tests, mostly of metals' grain boundaries, a new search in a cell of about twice the area changed the easiest direction's value by 0.15 eV on average (8% of the mean value), and by over 0.1 eV in 7 of 12, and the other direction's by 0.13 eV on average (6% of the mean value), and by over 0.1 eV in 3 of 11. One ordered boundary or interface at 0 K isn't a real one, which is more disordered and has many routes.", "lab_check": "This sort missed its lab check, of activation energies in metals. Differences between guests in one metal were off by 0.41 eV, or 148% of their measured size. Differences between metals' self-diffusion were off by 0.50 eV, or 54% of their measured size. Most guests' measurements are of the triple product, which includes segregation, and were compared with the route's top over the guest in the perfect crystal. The median of three of our higher-energy boundaries stood for a polycrystal. Each was taken in its easiest direction, though a real polycrystal needs the harder ones too.", "clean_boundary": {"method": "r²SCAN", "crystal": "fcc", "sigma": 5, "disorientation_deg": 36.87, "energy_J_m2": 0.972, "excess_volume_A": 0.33, "work_of_separation_J_m2": 2.82, "roomiest_hole_radius_A": 2.03, "roomiest_hole_radius_in_the_bulk_A": 1.79, "repeat_in_coincidence_cells": 1, "found_by": "A search of 1,189 trials on interatomic potentials, ranked by the learned PET-MAD, varied the grains' slide, the boundary's number of atoms and its repeat, at the crystal's composition. r²SCAN relaxed the lowest candidates, and this is the lowest of those that ended soundly, or the simplest that ties with it."}, "doubts": ["Some of these results are doubtful; see the notes after them."], "in_the_perfect_crystal": [{"defect": "Sc on a site", "searched": {"PET-MAD": {"starts": 5, "forms": 1}, "r²SCAN": {"forms": 1}}, "forms": [{"form": "A", "Sc": {"neighbours_A": {"Cu": [2.61, 2.61, 2.61, 2.61, 2.62, 2.62, 2.62, 2.62, 2.62, 2.62, 2.62, 2.62]}, "next_atom_beyond_those_A": 3.56, "Voronoi_volume_A3": 12.7, "from_the_nearest_Cu_site_A": 0.0, "Bader_charge_e": 1.51}, "over_the_lowest_form_eV": {"r²SCAN": 0.0}}], "lowest_form_over_the_lowest_state_of_Sc_here_eV": {"r²SCAN": 0.0, "PBEsol": 0.0, "RPBE": 0.0}}, {"defect": "Sc in place of Cu, with one Cu vacancy", "searched": {"PET-MAD": {"starts": 20, "forms": 6, "paths": 9}, "r²SCAN": {"forms": 2, "paths": 2}}, "forms": [{"form": "A", "Sc": {"neighbours_A": {"Cu": [2.54, 2.55, 2.55, 2.55, 2.62, 2.62, 2.74, 2.74, 2.74, 2.74, 2.85]}, "next_atom_beyond_those_A": 3.24, "Voronoi_volume_A3": 14.4, "from_the_nearest_Cu_site_A": 0.36, "Bader_charge_e": 1.55}, "emptiest_Cu_site_before_it_was_emptied": {"neighbours_A": {"Cu": [2.53, 2.53, 2.53, 2.53, 2.53, 2.53, 2.53, 2.53, 2.53, 2.53, 2.53, 2.53]}, "next_atom_beyond_those_A": 3.58, "Voronoi_volume_A3": 11.4}, "nearest_atom_to_that_site_now_A": 2.17, "Sc_to_that_A": 2.17, "over_the_lowest_form_eV": {"r²SCAN": 0.0}}, {"form": "B", "Sc": {"neighbours_A": {"Cu": [2.6, 2.61, 2.61, 2.61, 2.61, 2.62, 2.62, 2.62, 2.62, 2.62, 2.63, 2.63]}, "next_atom_beyond_those_A": 3.54, "Voronoi_volume_A3": 12.7, "from_the_nearest_Cu_site_A": 0.02, "Bader_charge_e": 1.51}, "emptiest_Cu_site_before_it_was_emptied": {"neighbours_A": {"Cu": [2.53, 2.53, 2.53, 2.53, 2.53, 2.53, 2.53, 2.53, 2.53, 2.53, 2.53, 2.53]}, "next_atom_beyond_those_A": 3.58, "Voronoi_volume_A3": 11.4}, "nearest_atom_to_that_site_now_A": 2.43, "Sc_to_that_A": 4.36, "over_the_lowest_form_eV": {"r²SCAN": 0.23}}], "lowest_form_over_the_lowest_state_of_Sc_here_eV": {"r²SCAN": 0.9, "PBEsol": 1.0, "RPBE": 0.81}, "main_hops": [{"hop": 1, "between_forms": ["A", "A"], "atoms_that_move_A": [["Sc", 1.8]], "Sc_at_the_top": {"neighbours_A": {"Cu": [2.46, 2.46, 2.46, 2.47, 2.8, 2.8, 2.8, 2.8]}, "next_atom_beyond_those_A": 3.28, "Voronoi_volume_A3": 15.5, "Bader_charge_e": 1.57}, "top_over_its_two_ends_eV": {"r²SCAN": [0.23, 0.23]}, "top_over_the_lowest_form_eV": {"r²SCAN": 0.23}}, {"hop": 2, "between_forms": ["A", "B"], "atoms_that_move_A": [["Cu", 2.41]], "Cu_at_the_top": {"neighbours_A": {"Cu": [2.33, 2.34, 2.34, 2.35]}, "next_atom_beyond_those_A": 2.7, "Voronoi_volume_A3": 14.4, "Bader_charge_e": 0.0}, "top_over_its_two_ends_eV": {"r²SCAN": [0.73, 0.5]}, "top_over_the_lowest_form_eV": {"r²SCAN": 0.73}}], "lowest_route_in_any_direction": {"hops_in_a_repeat": 7, "repeat_A": 2.53, "highest_hop": 2, "migration_barrier_eV": {"r²SCAN": 0.73, "PBEsol": 0.74, "RPBE": 0.61}}}, {"defect": "Sc as an interstitial, or on a site beside an interstitial Cu atom", "not_calculated": "The learned potential put this defect's forms, and any routes that it found, over 1 eV above another's."}], "at_the_boundary": [{"defect": "Sc on a site", "searched": {"PET-MAD": {"starts": 25, "forms": 9}, "r²SCAN": {"forms": 1}}, "forms": [{"form": "A", "Sc": {"height_A": 0.0, "neighbours_A": {"Cu": [2.72, 2.72, 2.73, 2.73, 2.73, 2.73, 2.86, 2.86, 2.86, 2.86, 2.89, 2.89, 2.9, 2.9]}, "next_atom_beyond_those_A": 3.5, "Voronoi_volume_A3": 15.3, "from_the_nearest_Cu_site_A": 0.06, "Bader_charge_e": 1.63}, "over_the_lowest_form_eV": {"r²SCAN": 0.0}}], "lowest_form_over_the_lowest_state_of_Sc_here_eV": {"r²SCAN": 0.0, "PBEsol": 0.0, "RPBE": 0.0}}, {"defect": "Sc in place of Cu, with one Cu vacancy", "searched": {"PET-MAD": {"starts": 202, "forms": 155, "paths": 349}, "r²SCAN": {"forms": 25, "paths": 24, "further_tops_looked_at": 7}}, "forms": [{"form": "A", "Sc": {"height_A": 0.0, "neighbours_A": {"Cu": [2.69, 2.69, 2.7, 2.89, 2.89, 2.89, 2.9, 3.0, 3.0, 3.14, 3.14, 3.15, 3.15]}, "next_atom_beyond_those_A": 3.43, "Voronoi_volume_A3": 17.3, "from_the_nearest_Cu_site_A": 1.14, "Bader_charge_e": 1.64}, "emptiest_Cu_site_before_it_was_emptied": {"height_A": 1.15, "neighbours_A": {"Cu": [2.29, 2.42, 2.44, 2.44, 2.44, 2.51, 2.52, 2.52, 2.65, 2.65]}, "next_atom_beyond_those_A": 3.43, "Voronoi_volume_A3": 11.9}, "nearest_atom_to_that_site_now_A": 1.15, "Sc_to_that_A": 1.15, "over_the_lowest_form_eV": {"r²SCAN": 0.0}}, {"form": "B", "Sc": {"height_A": 1.71, "neighbours_A": {"Cu": [2.55, 2.56, 2.57, 2.77, 2.77, 2.78, 2.86, 2.87, 2.93, 2.93, 3.02, 3.14, 3.18]}, "next_atom_beyond_those_A": 3.6, "Voronoi_volume_A3": 15.9, "from_the_nearest_Cu_site_A": 0.69, "Bader_charge_e": 1.59}, "emptiest_Cu_site_before_it_was_emptied": {"height_A": 1.15, "neighbours_A": {"Cu": [2.29, 2.42, 2.44, 2.44, 2.44, 2.51, 2.52, 2.52, 2.65, 2.65]}, "next_atom_beyond_those_A": 3.43, "Voronoi_volume_A3": 11.9}, "nearest_atom_to_that_site_now_A": 1.76, "Sc_to_that_A": 1.76, "over_the_lowest_form_eV": {"r²SCAN": 0.89}}, {"form": "C", "Sc": {"height_A": 1.41, "neighbours_A": {"Cu": [2.48, 2.61, 2.66, 2.68, 2.69, 2.73, 2.73, 2.81, 2.86, 2.86, 2.94]}, "next_atom_beyond_those_A": 3.3, "Voronoi_volume_A3": 15.3, "from_the_nearest_Cu_site_A": 0.28, "Bader_charge_e": 1.6}, "emptiest_Cu_site_before_it_was_emptied": {"height_A": 2.1, "neighbours_A": {"Cu": [2.41, 2.42, 2.51, 2.51, 2.53, 2.53, 2.55, 2.55, 2.55, 2.55, 2.83, 2.83]}, "next_atom_beyond_those_A": 3.56, "Voronoi_volume_A3": 11.8}, "nearest_atom_to_that_site_now_A": 1.59, "Sc_to_that_A": 2.35, "host_atoms_well_off_their_sites": 1, "over_the_lowest_form_eV": {"r²SCAN": 1.31}}, {"form": "D", "Sc": {"height_A": 1.92, "neighbours_A": {"Cu": [2.46, 2.56, 2.61, 2.63, 2.65, 2.71, 2.78, 2.84, 2.86, 2.91, 3.02, 3.11, 3.24]}, "next_atom_beyond_those_A": 3.58, "Voronoi_volume_A3": 15.2, "from_the_nearest_Cu_site_A": 0.48, "Bader_charge_e": 1.57}, "emptiest_Cu_site_before_it_was_emptied": {"height_A": 1.56, "neighbours_A": {"Cu": [2.43, 2.43, 2.52, 2.52, 2.53, 2.53, 2.53, 2.55, 2.55, 2.56, 2.82, 3.13]}, "next_atom_beyond_those_A": 3.55, "Voronoi_volume_A3": 12.2}, "nearest_atom_to_that_site_now_A": 2.08, "Sc_to_that_A": 2.08, "over_the_lowest_form_eV": {"r²SCAN": 1.49}}, {"form": "E", "Sc": {"height_A": 0.0, "neighbours_A": {"Cu": [2.41, 2.42]}, "next_atom_beyond_those_A": 2.69, "Voronoi_volume_A3": 15.6, "from_the_nearest_Cu_site_A": 1.36, "Bader_charge_e": 1.57}, "emptiest_Cu_site_before_it_was_emptied": {"height_A": 2.1, "neighbours_A": {"Cu": [2.41, 2.42, 2.51, 2.51, 2.53, 2.53, 2.55, 2.55, 2.55, 2.55, 2.83, 2.83]}, "next_atom_beyond_those_A": 3.56, "Voronoi_volume_A3": 11.8}, "nearest_atom_to_that_site_now_A": 1.88, "Sc_to_that_A": 3.05, "host_atoms_well_off_their_sites": 2, "over_the_lowest_form_eV": {"r²SCAN": 1.77}}], "main_hops": [{"hop": 1, "between_forms": ["one that isn't listed", "one that isn't listed"], "atoms_that_move_A": [["Cu", 1.87], ["Cu", 1.27], ["Cu", 0.96]], "Cu_at_the_top": {"height_A": 1.96, "neighbours_A": {"Cu": [2.29, 2.3, 2.37, 2.43, 2.43, 2.43, 2.63, 2.68]}, "next_atom_beyond_those_A": 2.96, "Voronoi_volume_A3": 12.4, "Bader_charge_e": -0.01}, "top_over_the_lowest_form_eV": {"r²SCAN": 1.53}}, {"hop": 2, "between_forms": ["one that isn't listed", "D"], "atoms_that_move_A": [["Cu", 2.1]], "Cu_at_the_top": {"height_A": 1.11, "neighbours_A": {"Cu": [2.35, 2.35, 2.41, 2.43, 2.59, 2.65, 2.7, 2.87]}, "next_atom_beyond_those_A": 2.98, "Voronoi_volume_A3": 14.1, "Bader_charge_e": -0.05}, "top_over_the_lowest_form_eV": {"r²SCAN": 1.55}}, {"hop": 3, "between_forms": ["C", "D"], "atoms_that_move_A": [["Sc", 1.9], ["Cu", 0.96]], "Sc_at_the_top": {"height_A": 1.75, "neighbours_A": {"Cu": [2.43, 2.49, 2.59, 2.66, 2.69, 2.76, 2.87, 2.89, 2.93, 2.97]}, "next_atom_beyond_those_A": 3.25, "Voronoi_volume_A3": 15.9, "Bader_charge_e": 1.58}, "top_over_its_two_ends_eV": {"r²SCAN": [0.28, 0.11]}, "top_over_the_lowest_form_eV": {"r²SCAN": 1.6}}, {"hop": 4, "between_forms": ["E", "B"], "atoms_that_move_A": [["Sc", 2.41], ["Cu", 1.83], ["Cu", 0.99]], "Sc_at_the_top": {"height_A": 0.0, "neighbours_A": {"Cu": [2.41, 2.42]}, "next_atom_beyond_those_A": 2.69, "Voronoi_volume_A3": 15.6, "Bader_charge_e": 1.57}, "top": "Its higher end, as no barrier was found between the two.", "top_over_its_two_ends_eV": {"r²SCAN": [0.0, 0.88]}, "top_over_the_lowest_form_eV": {"r²SCAN": 1.77}}, {"hop": 5, "between_forms": ["A", "one that isn't listed"], "atoms_that_move_A": [["Cu", 2.59], ["Cu", 2.54], ["Sc", 0.89]], "Sc_at_the_top": {"height_A": 0.8, "neighbours_A": {"Cu": [2.37, 2.57, 2.6, 2.69, 2.73, 2.75, 2.78, 2.8, 2.9, 2.94, 3.03, 3.1]}, "next_atom_beyond_those_A": 3.6, "Voronoi_volume_A3": 14.9, "Bader_charge_e": 1.55}, "top_over_the_lowest_form_eV": {"r²SCAN": 1.86}}, {"hop": 6, "between_forms": ["E", "A"], "atoms_that_move_A": [["Cu", 2.86], ["Cu", 1.87]], "Cu_at_the_top": {"height_A": 0.35, "neighbours_A": {"Cu": [2.27, 2.32, 2.33, 2.43, 2.45, 2.5, 2.59, 2.59], "Sc": [2.41]}, "next_atom_beyond_those_A": 3.08, "Voronoi_volume_A3": 11.8, "Bader_charge_e": -0.25}, "top_over_its_two_ends_eV": {"r²SCAN": [0.17, 1.94]}, "top_over_the_lowest_form_eV": {"r²SCAN": 1.94}}], "lowest_route_along_[001]": {"highest_hop": 3, "migration_barrier_eV": {"r²SCAN": 1.6, "PBEsol": 1.66, "RPBE": 1.35}}, "lowest_route_along_[1-30]": {"hops_in_a_repeat": 11, "repeat_A": {"[001]": 0.0, "[1-30]": 5.65}, "highest_hop": 6, "migration_barrier_eV": {"r²SCAN": 1.94, "PBEsol": 2.01, "RPBE": 1.63}}}, {"defect": "Sc as an interstitial, or on a site beside an interstitial Cu atom", "searched": {"PET-MAD": {"starts": 132, "forms": 68, "paths": 1002}, "r²SCAN": {"forms": 26, "paths": 21, "further_tops_looked_at": 51}}, "forms": [{"form": "A", "Sc": {"height_A": 0.0, "neighbours_A": {"Cu": [2.73, 2.73, 2.73, 2.74, 2.74, 2.74, 2.87, 2.88, 2.91, 2.91, 2.91, 2.91, 2.91, 2.92]}, "next_atom_beyond_those_A": 3.45, "Voronoi_volume_A3": 15.5, "from_the_nearest_Cu_site_A": 0.09, "Bader_charge_e": 1.64}, "Cu_atom_farthest_off_a_site": {"height_A": 0.02, "neighbours_A": {"Cu": [2.3, 2.3, 2.31, 2.36, 2.37, 2.37, 2.37, 2.51, 2.51, 2.75, 2.8]}, "next_atom_beyond_those_A": 3.8, "Voronoi_volume_A3": 10.4, "from_the_nearest_Cu_site_A": 1.92}, "Sc_to_that_A": 3.82, "host_atoms_well_off_their_sites": 1, "over_the_lowest_form_eV": {"r²SCAN": 0.0}}, {"form": "B", "Sc": {"height_A": 1.73, "neighbours_A": {"Cu": [2.64, 2.64, 2.64, 2.75, 2.76, 2.78, 2.78, 2.81, 2.84, 2.84, 2.85, 2.85, 3.03, 3.39, 3.4, 3.4, 3.4]}, "next_atom_beyond_those_A": 3.93, "Voronoi_volume_A3": 15.0, "from_the_nearest_Cu_site_A": 0.58, "Bader_charge_e": 1.61}, "Cu_atom_farthest_off_a_site": {"height_A": 0.44, "neighbours_A": {"Cu": [2.31, 2.31, 2.39, 2.4, 2.48, 2.49, 2.52, 2.65, 2.82, 2.85], "Sc": [2.78]}, "next_atom_beyond_those_A": 3.28, "Voronoi_volume_A3": 11.9, "from_the_nearest_Cu_site_A": 1.6}, "Sc_to_that_A": 2.78, "host_atoms_well_off_their_sites": 2, "over_the_lowest_form_eV": {"r²SCAN": 0.62}}, {"form": "C", "Sc": {"height_A": 1.18, "neighbours_A": {"Cu": [2.63, 2.66, 2.69, 2.71, 2.75, 2.78, 2.79, 2.83, 2.84, 2.85, 2.96, 2.98, 2.99, 3.21, 3.21]}, "next_atom_beyond_those_A": 3.47, "Voronoi_volume_A3": 15.2, "from_the_nearest_Cu_site_A": 0.51, "Bader_charge_e": 1.62}, "Cu_atom_farthest_off_a_site": {"height_A": 1.71, "neighbours_A": {"Cu": [2.32, 2.37, 2.38, 2.4, 2.42, 2.44, 2.6, 2.61, 2.63, 2.7]}, "next_atom_beyond_those_A": 3.05, "Voronoi_volume_A3": 11.8, "from_the_nearest_Cu_site_A": 1.36}, "Sc_to_that_A": 4.42, "host_atoms_well_off_their_sites": 5, "over_the_lowest_form_eV": {"r²SCAN": 0.73}}, {"form": "D", "Sc": {"height_A": 0.97, "neighbours_A": {"Cu": [2.46, 2.47, 2.54, 2.56, 2.58, 2.59, 2.74, 2.79, 2.81, 2.9]}, "next_atom_beyond_those_A": 3.1, "Voronoi_volume_A3": 14.1, "from_the_nearest_Cu_site_A": 0.59, "Bader_charge_e": 1.53}, "Cu_atom_farthest_off_a_site": {"height_A": 0.04, "neighbours_A": {"Cu": [2.29, 2.31, 2.32, 2.35, 2.36, 2.36, 2.48, 2.52, 2.72, 2.96], "Sc": [2.54]}, "next_atom_beyond_those_A": 3.76, "Voronoi_volume_A3": 10.6, "from_the_nearest_Cu_site_A": 1.98}, "Sc_to_that_A": 2.54, "host_atoms_well_off_their_sites": 1, "over_the_lowest_form_eV": {"r²SCAN": 1.43}}, {"form": "E", "Sc": {"height_A": 1.61, "neighbours_A": {"Cu": [2.46, 2.54, 2.55, 2.64, 2.65, 2.67, 2.74, 2.77, 2.9, 2.9, 2.96, 3.03, 3.12]}, "next_atom_beyond_those_A": 3.3, "Voronoi_volume_A3": 14.3, "from_the_nearest_Cu_site_A": 0.63, "Bader_charge_e": 1.56}, "Cu_atom_farthest_off_a_site": {"height_A": 0.3, "neighbours_A": {"Cu": [2.26, 2.31, 2.4, 2.4, 2.41, 2.42, 2.44, 2.5, 2.52, 2.58]}, "next_atom_beyond_those_A": 3.22, "Voronoi_volume_A3": 10.8, "from_the_nearest_Cu_site_A": 1.9}, "Sc_to_that_A": 4.5, "host_atoms_well_off_their_sites": 4, "over_the_lowest_form_eV": {"r²SCAN": 1.64}}], "main_hops": [{"hop": 1, "between_forms": ["E", "one that isn't listed"], "atoms_that_move_A": [["Cu", 1.54], ["Cu", 1.38], ["Sc", 0.9], ["Cu", 0.9]], "Sc_at_the_top": {"height_A": 1.53, "neighbours_A": {"Cu": [2.48, 2.55, 2.59, 2.62, 2.64, 2.67, 2.73, 2.78, 2.8, 2.83, 3.02, 3.18, 3.19, 3.23]}, "next_atom_beyond_those_A": 3.67, "Voronoi_volume_A3": 14.3, "Bader_charge_e": 1.56}, "top_over_the_lowest_form_eV": {"r²SCAN": 1.69}}, {"hop": 2, "between_forms": ["one that isn't listed", "one that isn't listed"], "atoms_that_move_A": [["Cu", 2.11], ["Sc", 0.94]], "Sc_at_the_top": {"height_A": 0.76, "neighbours_A": {"Cu": [2.39, 2.55, 2.61, 2.61, 2.66, 2.73, 2.86, 2.87, 2.88, 2.9, 2.98]}, "next_atom_beyond_those_A": 3.21, "Voronoi_volume_A3": 14.7, "Bader_charge_e": 1.55}, "top_over_the_lowest_form_eV": {"r²SCAN": 1.72}}, {"hop": 3, "between_forms": ["B", "E"], "atoms_that_move_A": [["Sc", 2.19], ["Cu", 2.19], ["Cu", 2.08], ["Cu", 2.04], ["Cu", 1.98], ["Cu", 1.9], ["Cu", 1.14]], "Sc_at_the_top": {"height_A": 1.71, "neighbours_A": {"Cu": [2.53, 2.54, 2.66, 2.69, 2.69, 2.71, 2.73, 2.82, 3.02, 3.04, 3.15]}, "next_atom_beyond_those_A": 3.19, "Voronoi_volume_A3": 15.8, "Bader_charge_e": 1.6}, "top_over_its_two_ends_eV": {"r²SCAN": [1.13, 0.1]}, "top_over_the_lowest_form_eV": {"r²SCAN": 1.75}}, {"hop": 4, "between_forms": ["D", "C"], "atoms_that_move_A": [["Cu", 2.36], ["Cu", 2.31], ["Cu", 2.28], ["Sc", 2.06], ["Cu", 1.54], ["Cu", 1.26], ["Cu", 1.05]], "Sc_at_the_top": {"height_A": 0.97, "neighbours_A": {"Cu": [2.57, 2.57, 2.6, 2.62, 2.64, 2.71, 2.72, 2.74, 2.77, 2.89, 3.01, 3.11, 3.11, 3.19]}, "next_atom_beyond_those_A": 3.5, "Voronoi_volume_A3": 14.3, "Bader_charge_e": 1.57}, "top_over_its_two_ends_eV": {"r²SCAN": [0.35, 1.06]}, "top_over_the_lowest_form_eV": {"r²SCAN": 1.79}}], "lowest_route_along_[001]": {"hops_in_a_repeat": 14, "repeat_A": {"[001]": 3.58, "[1-30]": 0.0}, "highest_hop": 4, "migration_barrier_eV": {"r²SCAN": 1.79, "PBEsol": 1.79, "RPBE": 1.53}}, "lowest_route_along_[1-30]": {"hops_in_a_repeat": 7, "repeat_A": {"[001]": 0.0, "[1-30]": 5.65}, "highest_hop": 4, "migration_barrier_eV": {"r²SCAN": 1.79, "PBEsol": 1.79, "RPBE": 1.53}}}], "result": {"in the perfect crystal": {"carried_in_r²SCAN_by": "Sc in place of Cu, with one Cu vacancy", "activation_energy_eV": {"r²SCAN": 1.62, "PBEsol": 1.74, "RPBE": 1.42}}, "along [001]": {"carried_in_r²SCAN_by": "Sc as an interstitial, or on a site beside an interstitial Cu atom", "activation_energy_eV": {"r²SCAN": 2.01, "PBEsol": 2.02, "RPBE": 1.74}}, "along [1-30]": {"carried_in_r²SCAN_by": "Sc as an interstitial, or on a site beside an interstitial Cu atom", "activation_energy_eV": {"r²SCAN": 2.01, "PBEsol": 2.02, "RPBE": 1.74}}, "segregation_energy_eV_negative_if_bound": {"r²SCAN": -1.44, "PBEsol": -1.42, "RPBE": -1.22}, "easiest_top_over_the_lowest_state_in_the_perfect_crystal_eV": {"r²SCAN": 0.58, "PBEsol": 0.6, "RPBE": 0.53}, "easiest_direction_less_the_perfect_crystal_eV": {"r²SCAN": 0.39, "PBEsol": 0.28, "RPBE": 0.32}, "agreement": "The methods agree on the sign. In r²SCAN, PBEsol and RPBE the activation energy is higher along the boundary. They span 0.11 eV, or 28% of the largest.", "with_the_segregation_energy_counted": {"about": "That difference plus the segregation energy is the change in the activation energy of the flux of Sc, while it's dilute and in equilibrium with the perfect crystal. A strongly bound one soon fills its sites, and then gains less.", "easiest_direction_less_the_perfect_crystal_eV": {"r²SCAN": -1.05, "PBEsol": -1.14, "RPBE": -0.89}, "agreement": "The methods agree on the sign. In r²SCAN, PBEsol and RPBE that flux has a lower activation energy along the boundary. They span 0.25 eV, or 22% of the largest."}, "log10_rates": {"about": "The common logarithm of (kT/h) exp(−E/kT), per second, with that activation energy as E. The prefactor is assumed, and entropies and correlation are left out, so it may be off by a few powers of ten.", "at_100_C": {"easiest direction": {"r²SCAN": -14.3, "PBEsol": -14.4, "RPBE": -10.6, "spread": 3.8}, "perfect crystal": {"r²SCAN": -9.0, "PBEsol": -10.6, "RPBE": -6.3, "spread": 4.3}}, "at_400_C": {"easiest direction": {"r²SCAN": -1.9, "PBEsol": -2.0, "RPBE": 0.1, "spread": 2.1}, "perfect crystal": {"r²SCAN": 1.0, "PBEsol": 0.1, "RPBE": 2.5, "spread": 2.4}}}}, "structures": {"of": "Sc as an interstitial, or on a site beside an interstitial Cu atom, at the boundary, relaxed in r²SCAN", "cell_A": [[7.1513, 5.6536, 0.0], [-7.1513, 5.6536, 0.0], [0.0, 0.0, 23.2678]], "boundary_at_z_A": 11.63, "symbols": "Cu Cu Cu Cu Cu Cu Cu Cu Cu Cu Cu Cu Cu Cu Cu Cu Cu Cu Cu Cu Cu Cu Cu Cu Cu Cu Cu Cu Cu Cu Cu Cu Cu Cu Cu Cu Cu Cu Cu Cu Cu Cu Cu Cu Cu Cu Cu Cu Cu Cu Cu Cu Cu Cu Cu Cu Cu Cu Cu Cu Cu Cu Cu Cu Cu Cu Cu Cu Cu Cu Cu Cu Cu Cu Cu Cu Cu Cu Cu Cu Cu Cu Cu Cu Cu Cu Cu Cu Cu Cu Cu Cu Cu Cu Cu Cu Cu Cu Cu Cu Cu Cu Cu Cu Cu Cu Cu Cu Cu Cu Cu Cu Cu Cu Cu Cu Cu Cu Cu Cu Cu Cu Cu Cu Cu Cu Cu Cu Cu Cu Cu Cu Cu Cu Cu Cu Cu Cu Cu Cu Cu Cu Cu Cu Cu Cu Cu Cu Cu Cu Cu Cu Cu Cu Cu Cu Cu Cu Cu Cu Sc", "lowest_form_A": [[-0.89, 10.37, 0.0], [-2.68, 6.55, 0.0], [-2.68, 8.78, 1.15], [-0.89, 7.06, 1.56], [-0.89, 7.06, 21.7], [-2.68, 8.78, 22.12], [2.68, 4.71, 0.0], [0.89, 0.9, 0.0], [0.89, 3.13, 1.15], [2.68, 1.4, 1.56], [2.68, 1.4, 21.7], [0.89, 3.13, 22.12], [2.68, 10.37, 0.0], [0.89, 6.55, 0.0], [0.89, 8.78, 1.15], [2.68, 7.06, 1.56], [2.68, 7.06, 21.7], [0.89, 8.78, 22.12], [6.26, 10.37, 0.0], [4.47, 6.55, 0.0], [4.47, 8.78, 1.15], [6.26, 7.06, 1.56], [6.26, 7.06, 21.7], [4.47, 8.78, 22.12], [-2.68, 11.01, 2.08], [-0.89, 9.35, 2.69], [-2.68, 7.6, 3.28], [-0.89, 5.92, 3.81], [-2.68, 9.89, 4.36], [-0.88, 8.18, 4.95], [-2.67, 6.48, 5.51], [-0.89, 10.44, 6.05], [-2.68, 8.75, 6.6], [-0.85, 7.04, 7.22], [-2.7, 10.99, 7.73], [-0.9, 9.32, 8.3], [-2.68, 7.57, 8.78], [-0.88, 5.88, 9.5], [-2.65, 9.93, 9.97], [-1.09, 8.07, 10.45], [-2.8, 6.49, 11.63], [-0.9, 10.27, 11.63], [-1.11, 8.08, 12.82], [-2.65, 9.95, 13.3], [-0.87, 5.89, 13.76], [-2.69, 7.58, 14.49], [-0.9, 9.33, 14.97], [-2.7, 11.0, 15.54], [-0.85, 7.04, 16.04], [-2.68, 8.76, 16.66], [-0.89, 10.45, 17.21], [-2.67, 6.49, 17.75], [-0.88, 8.19, 18.31], [-2.68, 9.89, 18.9], [-0.89, 5.93, 19.46], [-2.68, 7.61, 19.99], [-0.89, 9.35, 20.57], [-2.68, 11.01, 21.18], [0.89, 5.36, 2.08], [2.68, 3.7, 2.69], [0.89, 1.95, 3.27], [2.69, 0.27, 3.81], [0.89, 4.23, 4.35], [2.68, 2.53, 4.93], [0.9, 0.83, 5.48], [2.67, 4.79, 6.06], [0.9, 3.09, 6.61], [2.67, 1.39, 7.17], [0.9, 5.34, 7.8], [2.68, 3.66, 8.3], [0.9, 1.94, 8.91], [2.72, 0.3, 9.48], [0.9, 4.12, 10.12], [2.84, 2.54, 10.45], [0.9, -1.28, 13.39], [2.8, 4.69, 11.63], [2.85, 2.54, 12.82], [0.9, 4.14, 13.13], [2.72, 0.31, 13.78], [0.9, 1.96, 14.36], [2.67, 3.67, 14.97], [0.9, 5.35, 15.46], [2.67, 1.4, 16.09], [0.9, 3.1, 16.65], [2.66, 4.8, 17.21], [0.9, 0.84, 17.79], [2.68, 2.54, 18.33], [0.9, 4.24, 18.92], [2.69, 0.28, 19.46], [0.9, 1.95, 20.0], [2.68, 3.7, 20.58], [0.9, 5.36, 21.18], [0.89, 11.01, 2.09], [2.68, 9.35, 2.69], [0.89, 7.6, 3.28], [2.68, 5.92, 3.81], [0.89, 9.88, 4.37], [2.67, 8.18, 4.95], [0.9, 6.48, 5.51], [2.68, 10.44, 6.05], [0.9, 8.74, 6.65], [2.65, 7.04, 7.22], [0.9, 11.04, 7.72], [2.69, 9.32, 8.3], [0.9, 7.59, 9.01], [2.67, 5.88, 9.5], [0.9, 10.0, 9.88], [2.89, 8.07, 10.45], [0.9, 6.21, 11.57], [2.7, 10.27, 11.63], [2.91, 8.08, 12.82], [0.9, 8.51, 11.65], [2.67, 5.89, 13.76], [0.9, 7.61, 14.25], [2.69, 9.33, 14.97], [0.9, 11.05, 15.55], [2.64, 7.04, 16.04], [0.9, 8.75, 16.61], [2.68, 10.45, 17.21], [0.9, 6.48, 17.75], [2.67, 8.19, 18.31], [0.9, 9.89, 18.89], [2.68, 5.93, 19.46], [0.9, 7.6, 19.99], [2.68, 9.35, 20.57], [0.9, 11.01, 21.18], [4.47, 11.01, 2.08], [6.26, 9.35, 2.69], [4.46, 7.6, 3.28], [6.25, 5.92, 3.81], [4.47, 9.89, 4.36], [6.26, 8.19, 4.93], [4.46, 6.48, 5.51], [6.28, 10.44, 6.06], [4.47, 8.75, 6.6], [6.28, 7.04, 7.17], [4.49, 10.99, 7.73], [6.27, 9.31, 8.3], [4.48, 7.57, 8.78], [6.23, 5.95, 9.48], [4.44, 9.93, 9.97], [6.1, 8.19, 10.45], [4.6, 6.48, 11.63], [6.15, 10.34, 11.63], [6.1, 8.2, 12.81], [4.45, 9.95, 13.3], [6.23, 5.96, 13.79], [4.49, 7.58, 14.49], [6.28, 9.33, 14.97], [4.49, 11.0, 15.54], [6.28, 7.05, 16.09], [4.47, 8.76, 16.67], [6.28, 10.45, 17.21], [4.46, 6.49, 17.75], [6.26, 8.19, 18.33], [4.47, 9.89, 18.9], [6.25, 5.93, 19.46], [4.47, 7.61, 19.99], [6.26, 9.35, 20.58], [4.47, 11.01, 21.18], [0.9, 1.02, 11.63]], "top_of_the_easiest_route_A": [[-0.89, 10.37, 0.0], [-2.68, 6.55, 0.0], [-2.68, 8.78, 1.15], [-0.89, 7.06, 1.56], [-0.89, 7.06, 21.7], [-2.68, 8.78, 22.12], [2.68, 4.71, 0.0], [0.89, 0.9, 0.0], [0.89, 3.13, 1.15], [2.68, 1.4, 1.56], [2.68, 1.4, 21.7], [0.89, 3.13, 22.12], [2.68, 10.37, 0.0], [0.89, 6.55, 0.0], [0.89, 8.78, 1.15], [2.68, 7.06, 1.56], [2.68, 7.06, 21.7], [0.89, 8.78, 22.12], [6.26, 10.37, 0.0], [4.47, 6.55, 0.0], [4.47, 8.78, 1.15], [6.26, 7.06, 1.56], [6.26, 7.06, 21.7], [4.47, 8.78, 22.12], [-2.69, 11.01, 2.09], [-0.9, 9.35, 2.68], [-2.68, 7.59, 3.27], [-0.88, 5.92, 3.81], [-2.69, 9.87, 4.37], [-0.91, 8.18, 4.93], [-2.68, 6.47, 5.5], [-0.9, 10.44, 6.03], [-2.72, 8.73, 6.64], [-0.9, 7.02, 7.15], [-2.69, 10.98, 7.7], [-0.92, 9.26, 8.27], [-0.87, 5.95, 9.53], [-3.2, 11.53, 10.03], [0.07, 7.86, 10.78], [-2.63, 6.5, 11.62], [-0.88, 11.18, 11.62], [-0.98, 8.14, 12.85], [-2.58, 10.0, 13.29], [-0.97, 5.86, 13.83], [-2.65, 7.58, 14.48], [-0.9, 9.35, 15.0], [-2.68, 11.04, 15.58], [-0.9, 7.03, 16.11], [-2.68, 8.76, 16.68], [-0.89, 10.46, 17.23], [-2.68, 6.47, 17.77], [-0.9, 8.19, 18.35], [-2.69, 9.9, 18.92], [-0.9, 5.92, 19.46], [-2.68, 7.6, 20.0], [-0.9, 9.36, 20.59], [-2.68, 11.01, 21.19], [0.9, 5.36, 2.09], [2.68, 3.69, 2.69], [0.9, 1.94, 3.26], [2.69, 0.27, 3.79], [0.91, 4.22, 4.36], [2.68, 2.52, 4.94], [0.91, 0.82, 5.48], [2.67, 4.76, 6.08], [0.93, 3.09, 6.66], [2.68, 1.38, 7.2], [0.89, 5.34, 7.77], [2.72, 3.76, 8.52], [0.88, 1.84, 8.87], [2.72, 0.19, 9.44], [0.78, 3.8, 10.27], [2.67, 2.3, 10.48], [1.11, 1.1, 11.92], [2.68, 4.67, 11.7], [2.93, 2.53, 12.8], [0.93, 4.11, 13.29], [2.72, 0.25, 13.76], [0.97, 1.93, 14.39], [2.73, 3.67, 14.99], [0.88, 5.34, 15.51], [2.7, 1.38, 16.08], [0.91, 3.09, 16.65], [2.67, 4.8, 17.22], [0.91, 0.83, 17.77], [2.68, 2.54, 18.34], [0.89, 4.23, 18.91], [2.68, 0.27, 19.47], [0.9, 1.95, 20.0], [2.68, 3.7, 20.58], [0.89, 5.36, 21.18], [0.89, 11.01, 2.07], [2.68, 9.35, 2.67], [0.89, 7.6, 3.27], [2.68, 5.92, 3.81], [0.9, 9.9, 4.32], [2.7, 8.18, 4.9], [0.9, 6.47, 5.5], [2.7, 10.45, 6.02], [0.91, 8.77, 6.49], [2.7, 7.02, 7.16], [0.91, 10.95, 7.71], [2.7, 9.34, 8.26], [0.9, 7.74, 8.62], [1.62, 5.98, 9.99], [0.82, 10.01, 10.07], [2.7, 8.14, 10.42], [0.9, 6.35, 12.32], [2.66, 10.41, 11.61], [2.49, 8.24, 12.8], [0.74, 9.96, 13.11], [2.69, 5.93, 13.9], [0.84, 7.62, 14.47], [2.63, 9.34, 14.96], [0.91, 11.0, 15.51], [2.66, 7.07, 16.12], [0.88, 8.76, 16.68], [2.67, 10.44, 17.22], [0.88, 6.48, 17.77], [2.67, 8.19, 18.36], [0.89, 9.89, 18.92], [2.67, 5.93, 19.47], [0.89, 7.6, 20.0], [2.68, 9.36, 20.59], [0.89, 11.01, 21.19], [4.48, 11.01, 2.07], [6.27, 9.35, 2.67], [4.47, 7.6, 3.26], [6.26, 5.92, 3.8], [4.49, 9.89, 4.32], [6.28, 8.19, 4.91], [4.47, 6.47, 5.48], [6.29, 10.42, 6.06], [4.49, 8.76, 6.53], [6.28, 7.06, 7.11], [4.52, 10.94, 7.75], [6.32, 9.3, 8.37], [4.49, 7.71, 8.68], [6.24, 5.86, 9.25], [4.5, 9.87, 10.06], [6.04, 7.9, 10.52], [4.29, 6.76, 12.19], [6.26, 10.35, 11.67], [6.29, 8.15, 12.83], [4.43, 9.81, 13.19], [6.25, 6.0, 13.94], [4.42, 7.66, 14.46], [6.25, 9.3, 14.98], [4.45, 10.96, 15.51], [6.27, 7.08, 16.13], [4.45, 8.76, 16.68], [6.25, 10.44, 17.22], [4.46, 6.5, 17.79], [6.26, 8.19, 18.35], [4.47, 9.89, 18.92], [6.26, 5.93, 19.47], [4.47, 7.61, 20.0], [6.26, 9.35, 20.59], [4.47, 11.01, 21.19], [-2.68, 7.48, 8.81], [-2.2, 9.19, 10.67]]}, "notes_on_the_results": {"doubts": ["For Sc in place of Cu, with one Cu vacancy, at the boundary: in this narrow cell it can travel through its periodic image, by a closed row of displaced atoms or by leaving a part of itself behind, which is no lone defect's route. Such forms, and the hops whose proposed paths do so, were set aside. ", "For Sc as an interstitial, or on a site beside an interstitial Cu atom, at the boundary: in this narrow cell it can travel through its periodic image, by a closed row of displaced atoms or by leaving a part of itself behind, which is no lone defect's route. Such forms, and the hops whose proposed paths do so, were set aside. ", "For Sc as an interstitial, or on a site beside an interstitial Cu atom, at the boundary: its highest hop along [001] moves 7 atoms at once, by 12.9 Å in all, in a cell only 9.1 Å wide, so its barrier may depend on that width.", "For Sc as an interstitial, or on a site beside an interstitial Cu atom, at the boundary: its highest hop along [1-30] moves 7 atoms at once, by 12.9 Å in all, in a cell only 9.1 Å wide, so its barrier may depend on that width."]}, "run_times": ["search for forms and paths on the learned potential PET-MAD, 44 runs (107 to 161 atoms): 2 to 2,975 s each on 8 vCPUs (AMD EPYC, AMD EPYC 9755, Intel Xeon).", "search for forms and paths on the learned potential PET-MAD, 5 runs (159 to 161 atoms): 79 to 4,336 s each on 16 vCPUs (AMD EPYC, AMD EPYC 9755, Intel Xeon).", "force constants on the learned potential PET-MAD, from which DFT's optimiser starts, 37 runs (159 to 161 atoms): 46 to 411 s each on 8 vCPUs (AMD EPYC, AMD EPYC 9755, Intel Xeon).", "r²SCAN relaxations of forms, paths and saddles in the DFT code, 51 runs (159 to 161 atoms): 9 to 152 s each on one H100.", "r²SCAN single point, with a search for lower electronic states, in the DFT code, 25 runs (107 to 161 atoms): 34 to 77 s each on one H100.", "PBEsol stresses of the perfect crystal, for its lattice, in the DFT code (1 atoms): 4 s on 16 vCPUs (AMD EPYC).", "PBEsol single point, with a search for lower electronic states, in the DFT code, 8 runs (159 to 161 atoms): 26 to 36 s each on one H100.", "RPBE stresses of the perfect crystal, for its lattice, in the DFT code (1 atoms): 5 s on 16 vCPUs (AMD EPYC).", "RPBE single point, with a search for lower electronic states, in the DFT code, 8 runs (159 to 161 atoms): 29 to 35 s each on one H100.", "r²SCAN single point, with a search for lower electronic states, in the DFT code, 2 runs (108 to 160 atoms): 371 to 796 s each on 16 vCPUs (AMD EPYC).", "PBEsol single point, with a search for lower electronic states, in the DFT code (160 atoms): 453 s on 16 vCPUs (AMD EPYC).", "RPBE single point, with a search for lower electronic states, in the DFT code (160 atoms): 482 s on 16 vCPUs (AMD EPYC).", "r²SCAN relaxations of forms, paths and saddles in the DFT code, 5 runs (107 to 108 atoms): 227 to 389 s each on 8 vCPUs (AMD EPYC 9755).", "PBEsol single point, with a search for lower electronic states, in the DFT code, 4 runs (107 to 108 atoms): 311 to 665 s each on 8 vCPUs (AMD EPYC, AMD EPYC 9755).", "RPBE single point, with a search for lower electronic states, in the DFT code, 4 runs (107 to 108 atoms): 339 to 657 s each on 8 vCPUs (AMD EPYC, AMD EPYC 9755)."]}